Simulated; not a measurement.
{"step": "WH2Cp2* + O* → WH2(cyclo[CCHCHCHCH])(Cp)* + OH*", "abbreviations": {"Cp": "cyclopentadienyl, C5H5"}, "face": "W(110)", "about": "Part of a network of reactions for the thermal atomic layer deposition of W on itself. The slab was cut from the crystal at rev-vdW-DF2's lattice (a = 3.172 Å), and is 6.7 Å thick, with its lowest 50% of atoms held. In rev-vdW-DF2's tests of this slab with Cl, CO and an adatom, a finer k-mesh than the energies' moved an energy of adsorption by up to 0.04 eV (2.1%), a wider cell (where the site was the same) by 0.010 eV (0.5%), and more held layers by 0.02 eV (0.8%), where the percentages are of those energies' mean size.", "method": "Plane-wave PAW DFT in our DFT code. rev-vdW-DF2 made the structures and vibrations, from starts that learned potentials proposed, and r²SCAN+rVV10, optB88-vdW and RPBE are single points on those structures. optB88-vdW is close kin to rev-vdW-DF2, so their agreement shows little, and RPBE has no dispersion, so it binds large fragments too weakly. A star marks what is adsorbed. Each fragment is alone in its cell on a clean face, where a film that grows is crowded and rough. Energies are electronic, with no zero-point energy unless they say so. The slab is W100, with its lowest 50 atoms held, in a cell of 1.78 nm² by 25 Å, with a dipole correction. Its k-mesh is 2×2 shifted for structures and 3×3 shifted for energies, which are extrapolated from a Gaussian smearing of 0.2 eV. Each energy had a search for lower electronic states. rev-vdW-DF2's also tested for a magnet, and the other methods have spin only where it found one. Wavenumbers are with the slab held still, so by the reduced mass the stretch of a bond to one of its atoms is too low, by up to about half where that atom is much the lighter. Reactants and products are each at their lowest found, and apart, from runs that aren't among those timed here. For a metal complex that any cycle doses, a whole silane, H2, O2, O3 and N2O, that is only among the forms in which it lands from the gas. Atoms count as bonded within 1.22 times the sum of their covalent radii plus 0.1 Å, and hollows of different stacking aren't told apart.", "search": "The learned potential PET-MAD began 18 scans and 40 guesses with the bonds half made, and refined the lowest, which it also tried at 24 other places. Another learned potential climbed from 32 copies of the lowest tops. A second search began from a low pose of WH2Cp2* that DFT had relaxed. DFT tried 4 of the lowest paths, and a lower one may exist. Moves between sites and conformers are taken to be faster than the step. One calculator jumped between all these structures, which is the likely cause of any warning on its trajectory's energy.", "known_errors": ["Against 15 barriers of small molecules on Ru, Rh, Ir and NiAl, derived from measurements (three are those of functionals that match molecular beams, one of them RPBE), the mean absolute error was 0.41 eV (46% of the mean size) in rev-vdW-DF2, 0.50 (55%) in r²SCAN+rVV10, 0.35 (39%) in optB88-vdW and 0.16 (18%) in RPBE. On average rev-vdW-DF2 put the 7 from the gas 0.56 eV (77%) too low, the 5 splittings on the surface 0.29 eV (31%) too low and the 3 recombinations 0.28 eV (22%) too high. In rev-vdW-DF2, 29 differences between them of over 0.2 eV (0.87 on average) were 58% off, and 86% had the right sign. So rev-vdW-DF2 missed our pass mark (0.2 eV and 25%, with differences under 50% off and 85% right in sign). RPBE met it. Trends between faces are barely tested. No measured case had a halogen, a precursor or a large ligand, or was on Mo or a silicide.", "In all 26 whole reactions that were checked against tabulated enthalpies (of metal halides, carbonyls and RuO₄), all four methods put the way from the gaseous precursor to the film too far uphill, by a mean 1.6 to 1.9 eV a molecule (47% to 57% of the mean size). Their spread doesn't show this error, and how it's shared among the steps is unknown.", "A random 162 steps were searched again on PET-MAD alone, about three times as hard and from another seed. In rev-vdW-DF2 its top was over 0.1 eV lower (about 14% of a typical barrier) in 24, and that much higher in 11. Only 10 of the lower ones were converged saddles that lead to the products, and those were at most 0.5 eV lower.", "As a test of the program alone, VASP made r²SCAN+rVV10 single points on the same structures for 1099 steps of smaller fragments without spin. Its barriers differed from our DFT code's by a mean 0.004 eV (0.6% of their mean size), and by at most 0.03."], "outcome": "The top is a saddle that was converged on DFT's forces, with a negative curvature along its mode. DFT relaxations from its two sides gave the structures before and after it. Those could stop at 0.05 eV/Å, so either may be a shelf and no true minimum.", "top_above_the_reactants_eV": {"rev-vdW-DF2": 1.52, "r²SCAN+rVV10": 1.61, "optB88-vdW": 1.58, "RPBE": 1.6, "range": "0.09 eV, 6% of their mean size (0.09 eV without RPBE)"}, "reaction_energy_eV": {"rev-vdW-DF2": 0.48, "r²SCAN+rVV10": 0.5, "optB88-vdW": 0.46, "RPBE": 0.46, "range": "0.04 eV, 8% of their mean size (0.04 eV without RPBE)", "signs": "agree"}, "rates": {"about": "By transition-state theory, at kT/h over the highest in free energy of the top and the two sides, with no tunnelling, diffusion or count of equivalent paths. Where two fragments meet, a constant is per site, and is to be multiplied by both coverages. The adsorbate's atoms vibrate harmonically on a rigid slab, with imaginary modes and those under 50 cm⁻¹ raised to that, which understates the entropy of what is loosely bound.", "°C": [200, 300, 400], "forward": {"rev-vdW-DF2_zero_point_change_to_the_top_eV": -0.12, "rev-vdW-DF2_prefactor_over_the_top_at_300_°C_per_s": "7.0e+12", "log10_rate_constant_per_s": {"rev-vdW-DF2": [-2.2, 0.5, 2.4], "r²SCAN+rVV10": [-3.1, -0.3, 1.7], "optB88-vdW": [-2.8, 0.0, 1.9], "RPBE": [-3.0, -0.2, 1.8], "range": [0.9, 0.8, 0.7], "range_without_RPBE": [0.9, 0.8, 0.7]}}, "backward": {"rev-vdW-DF2_zero_point_change_to_the_top_eV": -0.16, "rev-vdW-DF2_prefactor_over_the_top_at_300_°C_per_s": "2.6e+12", "log10_rate_constant_per_s": {"rev-vdW-DF2": [2.9, 4.6, 5.8], "r²SCAN+rVV10": [2.2, 4.0, 5.3], "optB88-vdW": [2.1, 4.0, 5.2], "RPBE": [1.9, 3.7, 5.1], "range": [1.0, 0.9, 0.7], "range_without_RPBE": [0.8, 0.6, 0.6]}}}, "in_rev-vdW-DF2": {"apart": {"WH2Cp2*": "W to 4 W; C to 3 W; C to 1 W (×3); C to 2 W; H to 1 W (×2)", "O*": "O to 3 W", "WH2(cyclo[CCHCHCHCH])(Cp)*": "W to 4 W; C to 1 W (×3); C to 2 W (×2); H to 1 W (×2)", "OH*": "O to 3 W"}, "along_the_path": {"before": {"eV_against_the_top_on_the_structures_mesh": -1.41, "parting_C12–H13_Å": 1.11, "forming_H13–O24_Å": 2.43, "bonded": "W to 4 W; C to 3 W; C to 1 W (×3); C to 2 W; H to 1 W (×2); O to 3 W"}, "top": {"eV_against_the_top_on_the_structures_mesh": 0.0, "parting_C12–H13_Å": 1.54, "forming_H13–O24_Å": 1.22, "bonded": "W to 4 W; C to 3 W; H to 1 W (×3); C to 1 W (×3); C to 2 W; O to 3 W"}, "after": {"eV_against_the_top_on_the_structures_mesh": -0.33, "parting_C12–H13_Å": 2.49, "forming_H13–O24_Å": 0.98, "bonded": "W to 4 W; C to 3 W; C to 1 W (×3); C to 2 W; H to 1 W (×2); O to 2 W"}}, "at_the_top": {"bonds_to_the_slab_Å": {"W1–W(s)": [2.57, 2.78, 3.04, 3.07], "C12–W(s)": [2.2, 2.41, 2.5], "H13–W(s)": [2.03], "C14–W(s)": [2.15], "C16–W(s)": [2.57, 2.6], "C18–W(s)": [2.33], "C20–W(s)": [2.21], "H22–W(s)": [1.93], "H23–W(s)": [1.94], "O24–W(s)": [2.1, 2.13, 2.29]}, "own_bonds_Å": {"W1–C2": 2.34, "W1–C4": 2.37, "C2–C4": 1.43, "W1–C6": 2.38, "C4–C6": 1.43, "W1–C8": 2.38, "C6–C8": 1.42, "W1–C10": 2.35, "C2–C10": 1.43, "C8–C10": 1.42, "C12–C14": 1.49, "C14–C16": 1.45, "C16–C18": 1.45, "W1–C20": 2.37, "C12–C20": 1.57, "C18–C20": 1.51, "W1–H22": 1.83, "W1–H23": 1.83, "H13–O24": 1.22}, "bader_charge_e": -2.27, "bader_charges_e": {"W1": 1.01, "C2": -0.14, "C4": -0.14, "C6": -0.12, "C8": -0.13, "C10": -0.14, "C12": -0.62, "C14": -0.24, "C16": -0.19, "C18": -0.22, "C20": -0.41, "O24": -1.14}, "work_function_eV": {"clean": 5.04, "with_it": 4.09}, "d_band_centre_of_the_bonded_atoms_when_clean_eV": 0.01, "largest_move_of_a_slab_atom_Å": 0.13, "wavenumbers_cm-1": "1362i 51 52 82 104 115 148 187 199 219 246 301 318 329 334 350 378 395 466 490 573 581 602 642 663 688 696 728 778 800 806 812 814 822 827 863 877 896 913 957 974 990 995 1003 1027 1043 1045 1049 1106 1150 1152 1160 1191 1240 1254 1284 1342 1348 1355 1403 1412 1445 1496 2862 3062 3073 3085 3120 3128 3132 3151 3155", "structure_Å": "W1 0.00 0.00 2.15; C2 -1.73 -1.01 3.36; H3 -2.74 -1.13 2.96; C4 -0.67 -1.97 3.28; H5 -0.74 -2.95 2.81; C6 0.45 -1.45 3.98; H7 1.41 -1.93 4.09; C8 0.09 -0.18 4.52; H9 0.73 0.47 5.10; C10 -1.26 0.10 4.13; H11 -1.83 0.99 4.39; C12 1.34 3.37 1.70; H13 0.63 4.72 1.87; C14 2.63 3.98 2.14; H15 2.72 4.91 2.71; C16 3.60 2.90 2.25; H17 4.59 3.04 2.68; C18 2.90 1.63 2.24; H19 3.29 0.77 2.78; C20 1.42 1.89 2.21; H21 0.92 1.89 3.21; H22 1.68 -0.70 1.94; H23 -1.16 1.41 1.95; O24 0.51 5.84 1.40; W(s) 1.95 -1.16 0.09; W(s) 1.08 1.49 0.07; W(s) -0.82 -1.18 0.02; W(s) -1.70 1.45 0.09; W(s) 0.06 4.05 0.05; W(s) 2.95 4.00 0.02; W(s) 3.84 1.43 0.12; W(s) -0.86 6.66 0.03; W(s) 1.97 6.62 0.06"}}, "notes": ["Whatever has over nine atoms other than H is in a wider cell than the rest. Each energy is taken against its own cell's clean slab."], "doubts": ["Some of these results are doubtful; see the notes after them."], "notes_on_the_results": {"doubts": ["WH2Cp2* has a ring that lies on the slab, and holds its W by only one carbon, so it's well on the way to splitting.", "WH2(cyclo[CCHCHCHCH])(Cp)* has a ring that lies on the slab, and holds its W by only one carbon, so it's well on the way to splitting."]}, "run_times": ["a search for a fragment's poses with the learned potential PET-MAD (123 atoms): 2,678 s on 16 vCPUs (Intel Xeon).", "a search for a step's saddles with the learned potential PET-MAD, 2 runs (124 atoms): 2,246 to 3,177 s each on 16 vCPUs (Intel Xeon).", "rev-vdW-DF2 search for a saddle and its ends in our DFT code, with the learned potential PET-MAD choosing the steps, 3 runs (124 atoms): 1,056 to 2,566 s each on 16 vCPUs (AMD EPYC, Intel Xeon).", "rev-vdW-DF2 relaxation of a slab in our DFT code (100 atoms): 89 s on 16 vCPUs (AMD EPYC).", "rev-vdW-DF2 single point on a slab in our DFT code, with a search for lower electronic states, 3 runs (100 to 124 atoms): 66 to 1,211 s each on 16 vCPUs (AMD EPYC, Intel Xeon).", "r²SCAN+rVV10 single point on a slab in our DFT code, with a search for lower electronic states, 2 runs (100 to 124 atoms): 385 to 656 s each on 16 vCPUs (AMD EPYC, Intel Xeon).", "optB88-vdW single point on a slab in our DFT code, with a search for lower electronic states, 2 runs (100 to 124 atoms): 130 to 141 s each on 16 vCPUs (AMD EPYC).", "RPBE single point on a slab in our DFT code, with a search for lower electronic states, 2 runs (100 to 124 atoms): 148 to 159 s each on 16 vCPUs (Intel Xeon).", "searches for saddles and their ends with a learned potential, and not DFT (124 atoms): 19 s on one shared H100.", "rev-vdW-DF2 force constants of an adsorbate by finite differences in our DFT code, 4 runs (124 atoms): 1,094 to 2,881 s each on 16 vCPUs (AMD EPYC, Intel Xeon)."]}